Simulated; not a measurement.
{"formula": "Sc2Ag2In", "space_group": "P4/mbm", "property": "optical response and colour of a metal", "method": {"name": "r²SCAN", "program": "dft", "known_error": "In our tests on 21 metals, its reflectance near 633 nm missed the measured one by 4 percentage points in the median, but by 19 to 28 in copper, TiN and AuAl₂, and in an earlier test by 38 in VN."}, "notes": ["The spectrum is that of independent particles, without local fields or spin–orbit coupling. The free electrons' damping isn't calculated, but taken as 0.1 eV. The transitions between bands are smeared by 0.1 eV, and their lifetimes, which would smooth peaks and dips, are left out.", "A reflectance is a flat surface's at normal incidence, and the colour is that of its mirror reflection in daylight. They and ε are means over polarisations. The film is free-standing and has that mean ε, and the sunlight is AM1.5G. The sphere is far smaller than the wavelength, and a value for a range is a mean over photon energy. The dip is the lowest clear local minimum from 390 to 750 nm, and its place is only rough.", "r²SCAN puts the filled d bands of Ag too high, so any transitions from them begin too low, in a true metal by some tenths of an eV.", "The lowest plasmon is taken as the first energy at which ε₁ rises through zero with an ε₂ under 2, or under 5 if that zero is sharp. The strongest peak of energy loss can lie far higher. Over 8 eV ε₁ often grazes zero, so the plasmon can be many eV wide, and another zero could have counted. Its energy hasn't been tested against measurement."], "structure": {"cell": {"a": 7.623, "c": 3.537}, "sites": [["Sc", "4g", 0.1674, 0.6674, 0], ["Ag", "4h", 0.3709, 0.8709, 0.5], ["In", "2b", 0, 0, 0.5]], "relaxed_in": "r²SCAN", "starting_structure": "a calculated one from the Alexandria database"}, "values": {"unscreened_plasma_energy_of_free_electrons_eV": 3.84, "least_unscreened_plasma_energy_over_polarisations_eV": 2.65, "polarisation_of_plasmon_and_onset": "along c", "lowest_plasmon_eV": 11.81, "interband_onset_eV": null, "reflectance_percent": {"450 nm": 48, "550 nm": 55, "633 nm": 52, "650 nm": 51}, "permittivity_at_633_nm": {"ε1": -0.47, "ε2": 19}, "dip_in_reflectance": {"wavelength_nm": 400, "reflectance_percent": 42}, "interband_ε2": {"0.5 eV": 42, "0.75 eV": 37, "1 eV": 37, "1.25 eV": 21, "1.5 eV": 18, "2 eV": 19, "3 eV": 10, "5 eV": 5.9}, "plasmonic_quality_−ε1/ε2_at_633_nm": 0.02, "colour_CIELAB": {"L*": 79, "a*": -4, "b*": 6, "C*": 8}, "sunlight_absorbed_by_an_opaque_piece_percent": 41, "daylight_through_a_10_nm_film_percent": 26, "width_of_hyperbolic_range_eV": 0.0, "absorption_of_a_small_sphere_in_water_um2_per_um3": {"400 to 700 nm": 20, "700 to 1350 nm": 6.1}, "mean_interband_ε2_from_800_to_2500_nm": 30}, "ground_state": {"method": "r²SCAN", "program": "dft", "energy_above_hull_meV_per_atom": 49, "magnetic_order": "none"}, "notes_on_the_results": {"notes": ["The free electrons' plasma energy is 3.84 eV (2.7 across c and 5.5 along c). The plasmon is given for light polarised along c, where the crystal conducts best. That polarisation's ε₁ first rises through zero at 1.87 eV, but with an ε₂ of 8.5 that is too damped to count as a plasmon. The lowest zero that is sharp, or has little loss, is the plasmon at 11.81 eV.", "Up to 8 eV, the mean ε₂ of the transitions between bands has a local peak of 6.0 at 6.3 eV. For light polarised along c, the ε₂ of the transitions between bands is already over 1 at 0.3 eV, the lowest energy that is looked at, so no onset is given. A clear window, in which it stays under 1 just above the plasmon, is looked for only where the plasmon lies under 5 eV.", "At 633 nm, by axis, ε is −1.2 + 23i across c and 1.0 + 10i along c. Depending on the polarisation, it reflects 57% across c and 41% along c, a contrast of 16 points.", "The absorption of a small sphere of it in water has no strong, clear peak between 0.5 and 5 eV, but rises to 87 μm² per μm³ by 5 eV. The sphere's plasmon needs ε₁ near −3.5 and a small ε₂.", "From 1.87 eV to 2.45 eV, ε₁ is negative for one polarisation and positive for another, and that is the widest of several such stretches. But to count as hyperbolic it has to be larger in size than ε₂ in both, and no such range is 0.05 eV wide. Within that stretch it comes nearest at 2.24 eV, where ε is −7.2 + 19i across c and 2.2 + 12i along c."]}, "run_times": {"this_property": ["r²SCAN single point with independent-particle optics (10 atoms, 300 k-points, 150-point k-mesh for the optics, 155 bands, k·p interpolation between the k-points): 86 s on 4 vCPUs (AMD EPYC)."]}}